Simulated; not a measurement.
{"material": "amorphous Ge₄₀Te₆₀", "family": "selector and phase-change alloys", "design": {"base": "Ge", "second": "Te", "second_percent": 60, "third": null, "third_percent": 0, "fourth": null, "fourth_percent": 0}, "nominal_atomic_percent": {"Ge": 40.0, "Te": 60.0}, "method": "One cell of this glass, which learned potentials quenched from the melt and DFT then relaxed. One cell's values scatter about the glass's. The melts were cooled under a load, which was chosen to bring six trial glasses near their measured densities. So fast a quench leaves more disorder than a real glass has, and the composition may really crystallise or unmix. VASP then calculated the cells in r²SCAN+rVV10 at one k-point, without spin. A learned potential proposes how the ions follow a strain or a field, and directions in which it slides are pinned. That can leave one cell's modulus a fifth too high. The moduli are Voigt's averages, an upper bound. Neighbours are counted within 0.4 Å of the sum of their covalent radii but not across four-membered rings, and their means are over the atoms. The mean bond length averages each kind of bond's median. The formation energy is from the elements' crystals and molecules, with no correction. The electrons' responses are plain r²SCAN's. The spectrum is of independent electrons on a finer mesh, with the empty bands raised by HSE06's shift. Tauc's line is fitted where α is 100,000 to 400,000 per cm. The index is at 1550 nm, from that spectrum alone. The index leaves out the defects' absorption, below the Tauc gap or under 0.25 eV in r²SCAN. A nearly gapless cell's index can be a fifth from the others'.", "check_against_measurements": {"summary": "Against measurements on chalcogenide films and glasses, this method's mean error, and its root-mean-square error in a change, were: density 3% low and 4% (32 cases, and 1 with no value); Young's modulus 14% low and 20% (32 cases); index 7% high and 11% (18 cases); dielectric constant κ 4% high and 24% (8 cases, and 2 with no value); Tauc gap 22% low and 29% (27 cases). Over amorphous materials of all sorts, they were 1% high and 2% for 50 bond lengths, and 1% high and 13% for 53 coordination numbers. Between like materials the Tauc gap did no better than predicting no change. There were too few cases to judge dielectric constant κ. No formation energy or thermal conductivity was compared.", "properties": {"density": {"bar": "met", "least_change_taken_as_resolved": "10%"}, "Young's modulus": {"bar": "missed, with an error in a change of 20%, against a bar of 13% and 44% for predicting no change", "least_change_taken_as_resolved": "22%"}, "refractive index": {"bar": "missed, with an error in a change of 11%, against a bar of 3.5% and 22% for predicting no change", "least_change_taken_as_resolved": "13%"}, "mean bond length": {"bar": "missed, with an error in a change of 2.7% among films, against a bar of 2% and 22% for predicting no change", "least_change_taken_as_resolved": "4%"}, "mean coordination number": {"bar": "missed, with an error in a change of 13% (15% among films), against a bar of 10% and 69% for predicting no change", "least_change_taken_as_resolved": "17%"}}, "failed": {"Tauc gap, between like materials": "an error in a change of 29%, against a bar of 9% and 24% for predicting no change"}}, "atoms_in_the_cell": {"Ge": 40, "Te": 60}, "density_g_per_cm3": 5.632, "youngs_modulus_gpa": 27.791, "mean_coordination": 2.82, "mean_bond_length_angstrom": 2.748, "formation_energy_ev_per_atom": 0.066, "refractive_index": 4.896, "bulk_modulus_gpa": 21.732, "shear_modulus_gpa": 10.798, "hse06_gap_between_levels_at_gamma_ev": 0.269, "failures": ["It gave no response to a field. Its gap in r²SCAN is under 0.25 eV, which is too narrow for a finite field."], "structure_from_the_learned_potential": {"cubic_cell_side_angstrom": 14.55, "positions_angstrom": {"Ge": [[10.763, 11.983, 0.849], [12.643, 7.302, 1.941], [8.374, 6.431, 9.783], [14.203, 6.659, 8.742], [2.044, 8.873, 11.489], [5.967, 6.464, 10.633], [13.092, 2.34, 5.662], [11.889, 9.248, 9.866], [4.42, 5.047, 6.975], [4.796, 4.987, 0.756], [8.869, 8.174, 3.784], [10.212, 0.193, 11.798], [12.632, 10.878, 3.684], [12.675, 9.131, 12.547], [3.677, 11.152, 5.306], [6.543, 2.142, 10.633], [6.144, 10.713, 11.097], [5.297, 8.368, 2.235], [2.382, 0.155, 5.285], [2.152, 3.546, 3.636], [5.07, 1.565, 2.538], [8.281, 9.586, 7.767], [13.67, 3.332, 11.216], [10.922, 1.174, 14.044], [1.47, 7.244, 4.474], [4.506, 13.554, 12.547], [11.712, 4.853, 11.882], [9.251, 2.891, 5.001], [8.06, 8.657, 13.502], [2.936, 4.268, 10.459], [13.656, 13.916, 12.607], [10.749, 14.408, 3.74], [3.555, 12.221, 1.783], [8.31, 3.854, 13.357], [5.331, 7.997, 6.146], [1.165, 12.562, 12.071], [10.263, 0.796, 8.266], [1.937, 13.839, 8.838], [0.707, 5.393, 14.144], [7.862, 13.925, 12.547]], "Te": [[10.019, 10.622, 3.622], [6.075, 9.912, 4.187], [9.369, 14.339, 1.111], [11.683, 6.473, 9.423], [9.819, 11.597, 7.035], [4.054, 2.68, 8.425], [5.435, 4.319, 12.052], [7.418, 4.565, 4.21], [11.83, 9.014, 6.698], [13.785, 6.576, 12.332], [8.084, 0.565, 4.709], [10.007, 3.457, 7.378], [13.602, 11.048, 6.107], [6.783, 11.733, 13.61], [5.766, 10.014, 7.94], [1.77, 4.94, 6.066], [12.007, 14.458, 6.358], [11.648, 12.197, 12.766], [14.085, 5.067, 1.888], [14.472, 12.276, 9.471], [2.449, 13.643, 14.482], [5.551, 8.335, 12.441], [0.342, 4.085, 8.971], [6.1, 1.099, 13.536], [2.532, 0.512, 11.091], [2.946, 6.62, 13.978], [5.648, 13.522, 2.668], [10.87, 6.357, 3.531], [3.756, 6.666, 9.175], [13.433, 0.905, 0.17], [8.671, 7.368, 6.507], [3.888, 13.097, 7.239], [6.604, 13.713, 10.173], [6.816, 3.376, 8.123], [0.316, 1.513, 3.672], [0.453, 10.147, 13.362], [3.418, 11.168, 10.82], [11.333, 2.552, 3.446], [11.227, 8.634, 0.178], [3.294, 2.627, 0.94], [1.178, 3.124, 12.872], [10.581, 12.257, 9.615], [10.846, 3.752, 14.501], [14.334, 9.121, 2.681], [0.961, 1.186, 7.353], [9.106, 6.305, 12.415], [4.267, 2.239, 4.938], [8.918, 9.101, 10.242], [0.321, 9.246, 9.341], [12.96, 0.887, 10.517], [4.209, 6.231, 3.255], [7.773, 14.43, 7.419], [13.655, 6.771, 6.14], [3.691, 9.784, 0.748], [7.211, 3.011, 1.906], [9.198, 2.681, 11.05], [7.446, 7.287, 1.202], [2.665, 8.919, 6.317], [1.754, 12.052, 3.697], [12.99, 12.979, 2.154]]}}, "structure_relaxed_by_dft": {"cubic_cell_side_angstrom": 14.603, "positions_angstrom": {"Ge": [[10.759, 11.946, 0.851], [12.661, 7.332, 1.979], [8.646, 6.732, 9.85], [14.43, 6.495, 8.932], [1.932, 9.027, 11.731], [5.899, 6.372, 10.462], [13.308, 2.578, 5.337], [12.004, 9.441, 9.83], [4.225, 5.278, 7.181], [4.867, 5.115, 0.787], [8.832, 8.1, 3.687], [10.114, 0.186, 11.829], [12.63, 10.854, 3.734], [12.711, 9.318, 12.573], [3.543, 10.884, 5.319], [6.296, 1.906, 11.017], [6.102, 10.583, 11.194], [5.184, 8.471, 2.325], [2.728, 0.008, 5.12], [2.341, 3.486, 3.713], [5.121, 1.613, 2.408], [8.009, 9.841, 8.08], [13.534, 3.288, 11.191], [10.817, 1.156, 14.105], [1.307, 7.174, 4.585], [4.481, 13.57, 12.617], [11.685, 5.033, 11.955], [9.487, 2.916, 4.772], [8.057, 8.866, 13.558], [2.968, 3.802, 10.42], [13.642, 13.982, 12.714], [10.955, 14.26, 3.851], [3.435, 12.221, 1.724], [8.3, 3.952, 13.302], [5.661, 7.828, 6.175], [1.153, 12.713, 12.222], [10.76, 1.175, 8.198], [2.515, 13.573, 8.929], [0.698, 5.437, 14.168], [7.895, 13.651, 12.597]], "Te": [[10.039, 10.527, 3.611], [5.917, 10.13, 4.304], [9.347, 14.335, 1.163], [11.711, 6.672, 9.5], [9.024, 12.109, 7.127], [4.549, 2.757, 8.308], [5.173, 4.201, 12.063], [7.603, 4.579, 3.989], [12.031, 8.976, 6.771], [13.845, 6.69, 12.36], [8.161, 0.602, 4.788], [10.549, 3.727, 6.973], [13.35, 11.327, 6.203], [6.728, 11.505, 13.778], [5.456, 9.404, 8.396], [1.766, 4.676, 6.193], [12.525, 0.168, 6.346], [11.65, 12.287, 12.773], [14.114, 5.088, 1.88], [0.025, 12.415, 9.397], [2.33, 13.822, 14.597], [5.622, 8.137, 12.491], [14.362, 3.803, 8.77], [6.309, 0.958, 13.599], [2.684, 0.562, 11.204], [2.987, 6.655, 13.99], [5.582, 13.594, 2.481], [10.752, 6.275, 3.382], [3.283, 6.473, 9.478], [13.334, 0.932, 0.168], [8.508, 7.694, 6.659], [4.449, 12.764, 6.887], [6.503, 13.373, 10.335], [7.295, 3.543, 7.787], [0.598, 1.402, 3.623], [0.396, 10.356, 13.559], [3.435, 11.269, 11.116], [11.512, 2.311, 3.211], [11.332, 8.85, 0.227], [3.241, 2.836, 0.957], [1.03, 3.149, 12.868], [10.407, 12.78, 9.424], [10.737, 3.758, 14.504], [14.426, 9.086, 2.85], [1.572, 0.902, 7.378], [9.272, 6.404, 12.539], [4.529, 2.262, 4.857], [9.06, 9.4, 10.455], [0.335, 9.617, 9.517], [12.837, 0.79, 10.597], [4.229, 6.242, 3.299], [7.891, 0.77, 7.555], [13.677, 6.709, 6.248], [3.494, 9.745, 0.728], [7.291, 3.018, 1.724], [9.033, 2.614, 11.013], [7.349, 7.48, 1.188], [2.527, 8.793, 6.456], [1.729, 11.965, 3.755], [13.025, 12.94, 2.177]]}}, "run_times": ["melt and quench on a learned NEP in LAMMPS, and an anneal on PET-MAD-S 1.6, 6 runs (100 atoms): 1,169 to 1,546 s each on 4 vCPUs (AMD EPYC).", "r²SCAN+rVV10 relaxation in VASP, 6 runs (100 atoms): 440 to 2,478 s each on 16 vCPUs (AMD EPYC, Intel Xeon).", "r²SCAN response to a field in VASP, with no result, 3 runs: 59 to 77 s each on 16 vCPUs (Intel Xeon).", "r²SCAN+rVV10 elastic constants in VASP, 6 runs (100 atoms): 859 to 1,202 s each on 16 vCPUs (Intel Xeon).", "HSE06 levels in VASP, 4 runs (100 atoms): 180 to 220 s each on 16 vCPUs (AMD EPYC, Intel Xeon).", "r²SCAN optical spectrum in VASP, 4 runs (100 atoms): 360 to 454 s each on 16 vCPUs (Intel Xeon).", "r²SCAN response to a field in VASP (100 atoms): 2,493 s on 16 vCPUs (Intel Xeon).", "r²SCAN+rVV10 force constants in VASP (100 atoms): 424 s on 16 vCPUs (Intel Xeon)."]}